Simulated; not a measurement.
{"material": "amorphous SiO₂/largely crystalline HfO₂ with an oxide layer of 50% In and 50% Sr", "family": "dipole layers between amorphous silica and largely crystalline hafnia", "design": {"dopant": "Sr", "codopant": "In", "share": 50}, "added_cations_1e14_per_cm2": {"In": 3.63, "Sr": 3.63}, "method": "Learned potentials made this structure. NEP89 quenched the two films, and PET-MAD relaxed them, and then, with every mass set to 25 u, melted the middle of the stack at 5000 K, held it at 3200 K for 4.5 ps, cooled it to 1400 K in 9 ps and then to 100 K, and relaxed it. r²SCAN at 500 eV (PAW, Γ point, dipole correction) then relaxed it for up to 12 steps, towards 0.12 eV/Å. Atoms tagged 0 stayed where the potentials put them, and those tagged 2 moved as one body. The undoped stacks' and crystalline oxides' values were calculated beforehand in the DFT code, with the same PAW files. A threshold shift is the vacuum step of a blank, which is the same stack with a layer of HfO₂, less this stack's.", "check_against_measurements": "This method missed its check: for six elements, differences between mean shifts were 0.32 V off, where 0.25 was allowed and predicting no change gives 0.44. That supports a large change's direction, and not its size. The other quantities are unchecked. No measured shift was compared for In. Measured with Sr alone, in other stacks: the most negative of five caps of unknown dose (Kirsch et al., Applied Physics Letters, 2008), whose shifts were 0.25 to 0.6 V in size (Sivasubramani et al., VLSI Symposium 2007).", "limits": "There is no silicon channel, gate metal or fixed charge, and the layer was put at the interface by hand. The potentials have no explicit long-range electrostatics. PET-MAD's energies favour large dipoles more than r²SCAN's do, so it probably exaggerates differences between layers. The slab's free faces can set its gap. The melt's height is fixed by an assumed volume for each oxide, which the added thickness mostly repeats.", "note": "This is one small glass. Its step scatters from glass to glass by 0.6 to 1.2 V, depending on the layer, so only the mean of many is a prediction. A state's shares are as the DFT code divides it among the atoms, and another division would give other shares.", "zero_of_the_shifts": "The blank only adds HfO₂ to HfO₂, which should shift nothing, yet its vacuum step lies 0.26 ± 0.05 V from that of the stack with no layer, for an unknown cause. So the zero of these shifts is unsure by about that much, and those from the blank were mostly more negative than the measured ones.", "threshold_shift_of_all_cells_V": {"mean": -0.814, "standard_error": 0.07, "cells": 127, "mean_from_the_stack_with_no_layer": -0.549}, "r2SCAN": {"vacuum_step_hafnia_less_silica_eV": -0.533, "slab_gap_eV": 3.803, "highest_filled_state_shares": {"O": 0.94, "Si": 0.0, "Hf": 0.03, "In": 0.01, "Sr": 0.01}, "lowest_empty_state_shares": {"O": 0.61, "Si": 0.06, "Hf": 0.11, "In": 0.19, "Sr": 0.03}, "threshold_shift_V": -0.483, "largest_force_left_eV_per_angstrom": 0.081, "dopants": {"In": {"effective_coordination_number": 4.95, "oxygen_bond_angstrom": 2.129, "share_of_its_oxygens_on_Si": 0.3, "share_of_its_oxygens_on_Hf": 0.8}, "Sr": {"effective_coordination_number": 5.61, "oxygen_bond_angstrom": 2.534, "share_of_its_oxygens_on_Si": 0.47, "share_of_its_oxygens_on_Hf": 0.58}}, "Si_O_Si_bridges": 43, "oxygens_on_one_Si": 10, "O_O_bonds": 0}, "structure_from_the_learned_potentials": {"cell_angstrom": [10.5, 10.5, 29.0], "elements": "O Si O O O Si Si Si Si O O Si O O O O Si O O O O O O Si O Si O O O O O Si O O O O Si O O Si O O Si O Si Si O O O Si Si Si Si O Si Si O Si O O O Si Si O O O O O O O O O O Hf O O O Hf Hf Hf O O O Hf O O O O Hf Hf Hf Hf O Hf Hf O O O O O Hf Hf O O O Hf Hf Hf O O O O O O O Hf O O O O O O O Hf O O Hf Hf Hf O O Hf O O O O Hf O O O O O O Hf In O O Sr O Sr O O In O O In Sr O O O Sr In", "tags": "100111011111110000011000110101110111101010111000010100011101000001110001222211122121211111112122112221212221222211121112211212122111221122112212111111111111111111", "positions_angstrom": [[5.405, 1.024, 10.31], [4.524, 10.298, 5.776], [1.972, 4.996, 6.322], [3.063, 10.476, 9.601], [2.065, 4.815, 11.038], [4.816, 2.142, 11.332], [3.104, 3.962, 6.893], [9.716, 7.644, 11.976], [5.579, 10.003, 11.003], [0.848, 8.887, 9.973], [8.298, 7.066, 12.55], [10.373, 10.046, 10.69], [3.413, 1.445, 11.765], [7.672, 3.224, 10.47], [4.598, 0.019, 7.414], [3.506, 0.895, 5.113], [0.924, 6.164, 6.788], [7.426, 4.479, 6.169], [9.435, 8.549, 8.486], [10.015, 4.006, 11.652], [7.014, 10.294, 11.755], [1.912, 10.171, 6.718], [0.801, 6.593, 8.357], [9.848, 1.529, 6.121], [9.587, 9.272, 11.868], [7.174, 5.97, 11.991], [3.828, 8.836, 5.552], [5.855, 2.154, 12.587], [4.62, 3.964, 6.225], [1.605, 2.851, 12.793], [4.421, 3.59, 10.653], [0.012, 7.66, 9.276], [3.237, 8.404, 8.071], [4.045, 4.243, 14.752], [5.763, 6.462, 12.472], [3.327, 6.765, 13.93], [2.385, 1.109, 10.551], [7.57, 10.186, 7.37], [7.657, 4.545, 12.714], [2.565, 8.672, 6.596], [8.456, 1.984, 12.603], [9.697, 3.078, 6.527], [8.517, 3.42, 11.859], [4.665, 9.289, 12.087], [3.82, 5.81, 15.196], [2.15, 1.126, 5.996], [9.974, 0.565, 7.434], [9.91, 5.659, 6.404], [6.497, 2.114, 6.757], [2.964, 3.919, 9.909], [7.138, 0.727, 6.186], [7.121, 1.059, 12.799], [8.919, 4.444, 6.875], [8.658, 4.427, 8.494], [4.135, 9.626, 8.699], [7.34, 4.425, 9.42], [5.366, 9.089, 9.617], [0.986, 4.231, 12.353], [6.092, 4.233, 8.372], [0.94, 0.665, 11.109], [2.488, 2.455, 6.892], [8.942, 10.105, 8.252], [6.124, 3.7, 6.828], [1.508, 7.546, 6.114], [8.492, 1.073, 5.341], [7.173, 5.739, 10.36], [9.171, 0.172, 9.762], [9.818, 6.899, 10.513], [3.309, 4.565, 8.358], [6.03, 0.002, 5.24], [0.724, 1.404, 5.264], [2.207, 2.501, 9.7], [3.619, 2.706, 22.069], [5.369, 3.822, 22.35], [0.122, 5.233, 21.868], [5.362, 5.193, 23.819], [0.18, 4.199, 17.989], [8.887, 2.837, 17.931], [7.047, 5.325, 19.631], [7.122, 1.24, 23.46], [7.12, 10.483, 21.878], [7.538, 1.832, 19.177], [1.868, 10.443, 23.832], [5.568, 2.616, 18.463], [7.117, 7.957, 22.061], [5.849, 1.833, 16.679], [1.797, 9.49, 20.259], [0.788, 5.027, 13.818], [3.326, 10.16, 16.369], [3.65, 10.074, 19.656], [0.068, 10.311, 19.579], [1.599, 7.582, 17.688], [3.608, 5.233, 21.869], [0.25, 4.695, 15.891], [8.873, 3.821, 22.353], [8.866, 5.196, 23.82], [8.96, 4.005, 16.053], [7.028, 4.051, 18.009], [8.875, 10.444, 23.83], [5.37, 10.444, 23.833], [5.367, 9.074, 22.36], [3.69, 5.029, 19.733], [3.616, 10.482, 21.876], [1.842, 3.911, 20.219], [0.122, 2.706, 22.071], [3.613, 6.484, 23.454], [1.87, 3.824, 22.357], [0.273, 5.265, 19.717], [0.121, 10.484, 21.872], [0.116, 7.958, 22.064], [5.373, 2.386, 23.88], [1.862, 7.637, 23.883], [8.926, 4.339, 20.09], [5.21, 6.228, 19.419], [5.465, 3.859, 20.261], [3.621, 1.237, 23.46], [0.074, 6.774, 16.201], [0.013, 1.684, 18.885], [7.184, 9.676, 18.078], [1.872, 2.386, 23.887], [5.367, 7.634, 23.882], [7.718, 6.768, 18.534], [5.098, 1.03, 19.576], [7.114, 6.487, 23.449], [2.232, 6.248, 19.125], [7.112, 5.232, 21.864], [6.967, 0.018, 19.801], [8.868, 9.074, 22.356], [0.122, 1.235, 23.46], [3.756, 3.608, 18.258], [10.401, 6.951, 18.813], [7.116, 0.15, 16.26], [7.124, 2.707, 22.066], [8.863, 7.636, 23.881], [5.376, 9.14, 20.239], [1.451, 3.091, 16.1], [1.865, 9.074, 22.357], [3.615, 7.957, 22.07], [7.896, 8.732, 15.822], [2.53, 6.005, 16.255], [1.866, 5.194, 23.83], [8.871, 2.387, 23.887], [8.837, 9.586, 20.224], [0.115, 6.488, 23.454], [1.38, 7.299, 14.535], [0.219, 9.236, 17.919], [5.181, 9.608, 16.061], [6.113, 8.363, 14.043], [2.036, 8.711, 15.893], [5.649, 7.754, 17.653], [3.129, 0.835, 14.904], [2.84, 0.772, 18.1], [1.829, 2.656, 18.157], [5.283, 6.283, 15.702], [7.032, 0.448, 14.25], [2.706, 2.702, 14.48], [6.544, 4.017, 15.301], [3.346, 8.707, 18.163], [8.638, 1.362, 16.71], [0.63, 7.425, 12.683], [3.612, 7.16, 11.615], [8.982, 7.988, 17.413]]}, "structure_after_r2SCAN": {"cell_angstrom": [10.5, 10.5, 29.0], "elements": "O Si O O O Si Si Si Si O O Si O O O O Si O O O O O O Si O Si O O O O O Si O O O O Si O O Si O O Si O Si Si O O O Si Si Si Si O Si Si O Si O O O Si Si O O O O O O O O O O Hf O O O Hf Hf Hf O O O Hf O O O O Hf Hf Hf Hf O Hf Hf O O O O O Hf Hf O O O Hf Hf Hf O O O O O O O Hf O O O O O O O Hf O O Hf Hf Hf O O Hf O O O O Hf O O O O O O Hf In O O Sr O Sr O O In O O In Sr O O O Sr In", "tags": "100111011111110000011000110101110111101010111000010100011101000001110001222211122121211111112122112221212221222211121112211212122111221122112212111111111111111111", "positions_angstrom": [[5.421, 0.988, 10.242], [4.524, 10.298, 5.776], [1.972, 4.996, 6.322], [3.072, 10.44, 9.624], [2.096, 4.784, 10.988], [4.876, 2.093, 11.296], [3.104, 3.962, 6.893], [9.724, 7.614, 11.96], [5.648, 9.963, 10.922], [0.858, 8.867, 9.961], [8.304, 7.031, 12.525], [10.395, 10.024, 10.688], [3.485, 1.394, 11.769], [7.672, 3.171, 10.428], [4.598, 0.019, 7.414], [3.506, 0.895, 5.113], [0.924, 6.164, 6.788], [7.426, 4.479, 6.169], [9.435, 8.549, 8.486], [10.057, 3.939, 11.535], [7.106, 10.275, 11.59], [1.912, 10.171, 6.718], [0.801, 6.593, 8.357], [9.848, 1.529, 6.121], [9.602, 9.243, 11.858], [7.215, 5.904, 11.972], [3.828, 8.836, 5.552], [5.94, 2.074, 12.526], [4.62, 3.964, 6.225], [1.63, 2.77, 12.662], [4.455, 3.543, 10.634], [0.008, 7.654, 9.273], [3.237, 8.404, 8.071], [4.101, 4.116, 14.581], [5.787, 6.348, 12.44], [3.374, 6.649, 13.828], [2.412, 1.084, 10.58], [7.57, 10.186, 7.37], [7.738, 4.485, 12.664], [2.565, 8.672, 6.596], [8.533, 1.922, 12.533], [9.697, 3.078, 6.527], [8.569, 3.356, 11.788], [4.777, 9.223, 12.02], [3.884, 5.669, 15.068], [2.15, 1.126, 5.996], [9.974, 0.565, 7.434], [9.91, 5.659, 6.404], [6.497, 2.114, 6.757], [2.998, 3.879, 9.892], [7.138, 0.727, 6.186], [7.21, 0.975, 12.701], [8.919, 4.444, 6.875], [8.658, 4.427, 8.494], [4.135, 9.626, 8.699], [7.343, 4.396, 9.41], [5.404, 9.064, 9.541], [1.018, 4.163, 12.258], [6.092, 4.233, 8.372], [0.973, 0.622, 11.126], [2.488, 2.455, 6.892], [8.942, 10.105, 8.252], [6.124, 3.7, 6.828], [1.508, 7.546, 6.114], [8.492, 1.073, 5.341], [7.204, 5.708, 10.342], [9.208, 0.173, 9.756], [9.804, 6.883, 10.489], [3.309, 4.565, 8.358], [6.03, 0.002, 5.24], [0.724, 1.404, 5.264], [2.252, 2.455, 9.695], [3.73, 2.5, 21.904], [5.481, 3.617, 22.185], [0.234, 5.027, 21.703], [5.474, 4.988, 23.654], [0.267, 4.034, 17.838], [8.991, 2.654, 17.789], [7.158, 5.128, 19.471], [7.233, 1.034, 23.294], [7.231, 10.277, 21.712], [7.644, 1.637, 19.023], [1.98, 10.237, 23.666], [5.672, 2.422, 18.315], [7.228, 7.751, 21.895], [5.97, 1.663, 16.526], [1.901, 9.285, 20.095], [0.818, 4.945, 13.706], [3.416, 10.006, 16.238], [3.76, 9.887, 19.513], [0.183, 10.142, 19.436], [1.698, 7.416, 17.581], [3.719, 5.028, 21.703], [0.305, 4.541, 15.766], [8.984, 3.615, 22.188], [8.977, 4.99, 23.655], [9.037, 3.828, 15.909], [7.125, 3.862, 17.854], [8.986, 10.238, 23.664], [5.481, 10.238, 23.668], [5.478, 8.868, 22.195], [3.802, 4.835, 19.572], [3.728, 10.276, 21.711], [1.955, 3.703, 20.048], [0.233, 2.5, 21.905], [3.724, 6.279, 23.288], [1.981, 3.618, 22.191], [0.382, 5.087, 19.569], [0.232, 10.278, 21.707], [0.227, 7.752, 21.898], [5.484, 2.18, 23.714], [1.973, 7.431, 23.718], [9.032, 4.143, 19.927], [5.322, 6.032, 19.287], [5.57, 3.653, 20.095], [3.732, 1.031, 23.294], [0.136, 6.612, 16.094], [0.127, 1.511, 18.726], [7.338, 9.471, 17.926], [1.984, 2.18, 23.722], [5.479, 7.428, 23.716], [7.83, 6.562, 18.37], [5.216, 0.828, 19.412], [7.226, 6.281, 23.284], [2.338, 6.054, 18.984], [7.224, 5.026, 21.699], [7.082, -0.178, 19.646], [8.979, 8.868, 22.191], [0.233, 1.029, 23.295], [3.876, 3.435, 18.074], [10.51, 6.789, 18.708], [7.242, -0.017, 16.129], [7.235, 2.501, 21.901], [8.974, 7.43, 23.715], [5.491, 8.945, 20.063], [1.535, 2.947, 15.937], [1.977, 8.868, 22.192], [3.726, 7.751, 21.904], [8.012, 8.576, 15.649], [2.608, 5.853, 16.138], [1.978, 4.988, 23.665], [8.982, 2.181, 23.721], [8.955, 9.398, 20.063], [0.227, 6.282, 23.288], [1.432, 7.157, 14.455], [0.316, 9.074, 17.779], [5.28, 9.464, 15.964], [6.175, 8.235, 13.982], [2.119, 8.573, 15.776], [5.739, 7.586, 17.548], [3.229, 0.691, 14.777], [2.934, 0.603, 17.972], [1.938, 2.49, 17.986], [5.346, 6.133, 15.587], [7.129, 0.292, 14.115], [2.782, 2.546, 14.319], [6.596, 3.876, 15.217], [3.45, 8.53, 18.021], [8.767, 1.18, 16.567], [0.643, 7.376, 12.632], [3.677, 7.111, 11.556], [9.078, 7.829, 17.282]]}, "run_times": ["melt and quench of 2 cells with the learned potential PET-MAD, 64 runs (162 atoms): 3,182 to 5,678 s each on 4 vCPUs (AMD EPYC, Intel Xeon).", "r²SCAN relaxation, 128 runs (162 atoms): 132 to 921 s each on 16 vCPUs (AMD EPYC, Intel Xeon).", "HSE06 single point, 4 runs (162 atoms): 503 to 770 s each on 16 vCPUs (AMD EPYC)."]}